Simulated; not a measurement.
{"formula": "Tl3SbS3", "space_group": "R3m", "property": "point defect", "of": {"defect": "O on S's site"}, "method": {"name": "HSE06 supercell at one k-point, with the atoms held where r²SCAN+rVV10 left them after a search in PBEsol, and corrected for its size", "program": "VASP 6.6.1, with our DFT code for the band gap and the permittivities, and pydefect 0.10.1 for the correction"}, "notes": ["Charges from +2 to −2 were calculated, in a supercell of 56 atoms whose images lie 12.1 Å apart. There, at one mean-value k-point, away from Γ, VASP relaxed 18 defect structures with PBEsol, and then, with r²SCAN+rVV10, the best at each charge that the defect held. A relaxation stops, often at its first step in the second functional, once it is predicted to gain under 4 meV more in the first or 8 meV in the second, and that gain is counted. One that runs out of steps may have up to 50 meV left. The size correction (after Kumagai and Oba) uses a static permittivity of 18 to 24 by axis.", "An electron that might trap itself beside it wasn't sought. Only the nearest neighbours are listed, so longer bonds may be left out.", "The remaining notes are on the crystal's structure and ground state.", "The gap in r²SCAN+rVV10 is typically 20 to 30% too narrow, by our tests.", "With spin–orbit coupling a gap in r²SCAN+rVV10 is usually too narrow, so it needn't be nearer the real one than the gap without."], "values": {"host_band_gap_eV": 1.93, "stable_charges": [0], "transition_levels": []}, "structure": {"cell": {"a": 9.525, "c": 7.39}, "sites": [["Tl", "9b", 0.128, 0.872, 0], ["Sb", "3a", 0, 0, 0.5694], ["S", "9b", 0.13, 0.87, 0.411]], "relaxed_in": "r²SCAN+rVV10", "starting_structure": "a calculated one from the Materials Project"}, "ground_state": {"method": "r²SCAN+rVV10", "program": "our DFT code", "energy_above_hull_meV_per_atom": 0, "magnetic_order": "none"}, "notes_on_the_results": {"notes": ["VASP then ran HSE06 on three of the defect's structures and on the perfect cell, with the atoms held. Those are the states that were stable in r²SCAN or might become so, and the hybrid hasn't tested any other charge. The valence-band top is the perfect cell's highest level, moved by r²SCAN's step from its k-point to the true top, and the gap of 1.9 eV is HSE06's by our DFT code. These values leave out spin–orbit coupling, which narrows the ground state's gap by 0.32 eV.", "The defect is neutral at every Fermi level, with no level found in the gap. No positive state was found to be stable in the gap (though the crossing (+2/0) lies only 0.03 eV inside the valence band). No negative state was found to be stable in the gap (though the crossing (0/−2) lies only 0.24 eV inside the conduction band).", "Counting from the valence-band top, the study from r²SCAN+rVV10's energies, in the same gap, has no level in the gap.", "At a charge of 0, it has 1 Sb at 1.96 Å, where S had 1 Sb at 2.44 Å, and lies 0.6 Å off the site."], "on_the_method": {"known_error": "This sort of defect wasn't checked systematically, but donors' levels deeper than 0.1 eV were 0.3 eV from measured ones on average, and anion vacancies' 0.5 eV."}}, "run_times": {"this_property": ["Our DFT code, r²SCAN single point, 2 runs (7 atoms): 7 s (54 k-points) and 9 s (6×6×6 k-mesh) on 4 vCPUs (AMD EPYC).", "Our DFT code, r²SCAN single point with band energies, 3 runs (7 atoms, 54 k-points): from 7 s (bands at 12 k-points) to 13 s (bands at 62 k-points) on 4 vCPUs (AMD EPYC), summing to 32 s.", "Our DFT code, HSE06 single point with band energies (7 atoms, 54 k-points, bands at 2 k-points): 30 s on 16 vCPUs (AMD EPYC).", "Our DFT code, r²SCAN single point with band energies (7 atoms, 100 k-points, bands at 4 k-points): 7 s on 4 vCPUs (AMD EPYC).", "Our DFT code, r²SCAN DFPT Γ-point phonons, permittivity and Born charges with their ground state (7 atoms, 100 k-points, further k-points of its own for the field's response): 26 s on 16 vCPUs (AMD EPYC).", "pydefect, finite-size charge corrections, 22 runs: 2 to 4 s each on 4 vCPUs (AMD EPYC), summing to 53 s.", "Its runs, timed or not, include those on the perfect crystal, and the semilocal search for the defect's structures."]}}